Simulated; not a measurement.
{"series": "HCl in amorphous films", "what_changes": "the film", "about": "These values are gathered from the members' own records, and the series may have further members that aren't given here. A pair of members is compared in the methods that have both. The methods disagree on it if two put it in opposite orders, each by more than any stated margin, and it's otherwise too close to tell if one is within that margin. Signs are counted likewise. A percentage is null where the mean size is within the margin. Agreement between methods doesn't show that they're right.", "quantities": [{"quantity": "the energy of solution at the lowest site, above the free gas, in eV", "methods_and_checks": ["Plane-wave PAW DFT in VASP 6.6.1, at Γ, as medians over up to five periodic amorphous cells of about 100 to 150 atoms, each with one whole, neutral molecule or atom of the gas. The cells were quenched by a learned potential, or built by bond switching with an assumed chemistry, and then relaxed by DFT. A learned potential proposed the sites and paths, with N₂ standing in for O₂ and NO, and r²SCAN+rVV10 converged those that decide. The other methods are single points at its structures, and r²SCAN alone lacks long-range dispersion. There is no zero-point or thermal term. Only the whole gas is followed. One that reacts with a film may be held more tightly, or pass through in another form, which these values leave out. r²SCAN+rVV10's medians, with zero-point energy, were compared with measurements by marks that were set beforehand. For He, Ne, H₂, O₂, Ar and N₂ in plain, melt-quenched amorphous SiO₂ they're 0.07 eV from silica glass's heats of solution on average, and five bind too strongly. That passes the mark of 0.1 eV, but is 64% of their mean size, so it shows little more than that they're small. SiO₂ of ordinary density that was built by bond switching does the same. No other member was checked."], "members": [{"member": "amorphous GeSe₂", "note": "In 5 of 5 cells, r²SCAN+rVV10 gives -0.42, -0.47, -0.45, -0.37 and -0.46. Doubts: the film settled round the gas.", "PBE0-D3(BJ)": -0.49, "r²SCAN": -0.21}, {"member": "amorphous GeS₂", "note": "In 5 of 5 cells, r²SCAN+rVV10 gives -0.44, -0.45, -0.36, -0.43 and -0.45. Doubts: the gas sometimes reacted with the film in the learned potential.", "r²SCAN": -0.2}, {"member": "amorphous SiOCN with 11% H", "note": "In 5 of 5 cells, r²SCAN+rVV10 gives -0.51, -0.56, -0.56, -0.59 and -0.58. Doubts: the gas sometimes reacted with the film in the learned potential.", "PBE0-D3(BJ)": -0.57}, {"member": "amorphous SiO₂", "note": "In 5 of 5 cells, r²SCAN+rVV10 gives -0.42, -0.46, -0.47, -0.42 and -0.46.", "rev-vdW-DF2": -0.38, "PBE0-D3(BJ)": -0.41, "r²SCAN": -0.19}, {"member": "amorphous SiO₂ of low density", "note": "In 5 of 5 cells, r²SCAN+rVV10 gives -0.45, -0.40, -0.41, -0.40 and -0.40.", "rev-vdW-DF2": -0.37, "PBE0-D3(BJ)": -0.41, "r²SCAN": -0.21}, {"member": "amorphous SiO₂ of ordinary density, built by bond switching", "note": "In 5 of 5 cells, r²SCAN+rVV10 gives -0.44, -0.46, -0.38, -0.42 and -0.45.", "rev-vdW-DF2": -0.39, "PBE0-D3(BJ)": -0.43, "r²SCAN": -0.2}, {"member": "amorphous SiO₂ with one OH group to six Si", "note": "In 5 of 5 cells, r²SCAN+rVV10 gives -0.43, -0.55, -0.52, -0.47 and -0.46.", "r²SCAN": -0.23}, {"member": "amorphous Si₄O₅N₂", "note": "In 5 of 5 cells, r²SCAN+rVV10 gives -0.48, -0.20, -0.49, -0.29 and -0.22. Doubts: the gas sometimes reacted with the film in the learned potential.", "r²SCAN+rVV10": -0.29, "rev-vdW-DF2": -0.21, "PBE0-D3(BJ)": -0.27}, {"member": "amorphous TiSi₂O₆", "note": "In 5 of 5 cells, r²SCAN+rVV10 gives -0.44, -0.53, -0.29, -0.46 and -0.58. Doubts: the gas sometimes reacted with the film in DFT; the film settled round the gas.", "PBE0-D3(BJ)": -0.41, "r²SCAN": -0.2}, {"member": "amorphous silicon oxycarbide with 9% C and no H", "note": "In 5 of 5 cells, r²SCAN+rVV10 gives -0.49, -0.44, -0.55, -0.48 and -0.49. Doubts: the gas sometimes reacted with the film in the learned potential.", "r²SCAN+rVV10": -0.49, "r²SCAN": -0.23}, {"member": "amorphous sp²-bonded BN", "note": "In 5 of 5 cells, r²SCAN+rVV10 gives -0.62, -0.22, -0.43, -0.67 and -0.15. Doubts: the gas often reacted with the film in DFT.", "r²SCAN+rVV10": -0.43, "rev-vdW-DF2": -0.39, "PBE0-D3(BJ)": -0.37}, {"member": "borophosphosilicate glass with three B and two P to 14 Si", "note": "In 5 of 5 cells, r²SCAN+rVV10 gives -0.54, -0.59, -0.46, -0.54 and -0.61. Doubts: the gas sometimes reacted with the film in the learned potential.", "r²SCAN+rVV10": -0.54}, {"member": "densified amorphous SiO₂", "note": "In 5 of 5 cells, r²SCAN+rVV10 gives 0.24, -0.44, 0.00, -0.28 and -0.08. Doubts: the gas sometimes reacted with the film in the learned potential.", "r²SCAN": 0.24}, {"member": "fluorosilicate glass (SiOF) with 7% F", "note": "In 5 of 5 cells, r²SCAN+rVV10 gives -0.48, -0.42, -0.41, -0.44 and -0.41.", "rev-vdW-DF2": -0.38, "PBE0-D3(BJ)": -0.38, "r²SCAN": -0.17}, {"member": "hydrogenated amorphous carbon (a-C:H) with 36% H", "note": "In 5 of 5 cells, r²SCAN+rVV10 gives -0.33, -0.63, -0.49, 0.15 and -0.62. Doubts: the gas sometimes reacted with the film in DFT.", "r²SCAN+rVV10": -0.49, "r²SCAN": -0.19}, {"member": "hydrogenated amorphous silicon carbide (SiC:H) with 42% H", "note": "In 5 of 5 cells, r²SCAN+rVV10 gives -0.20, 0.24, -0.31, -0.53 and -0.13. Doubts: the gas sometimes reacted with the film in the learned potential.", "r²SCAN+rVV10": -0.2, "rev-vdW-DF2": -0.18, "r²SCAN": 0.13}, {"member": "hydrogenated amorphous silicon carbonitride (SiCN:H) with 21% H", "note": "In 5 of 5 cells, r²SCAN+rVV10 gives 0.01, -0.25, -0.58, -0.58 and -0.65. Doubts: the gas often reacted with the film in the learned potential; the film settled round the gas.", "rev-vdW-DF2": -0.57, "r²SCAN": -0.27}, {"member": "hydrogenated amorphous silicon carbonitride (SiCN:H) with 39% H", "note": "In 5 of 5 cells, r²SCAN+rVV10 gives -0.47, -0.61, -0.38, -0.39 and -0.48. Doubts: the gas sometimes reacted with the film in DFT, and often in the learned potential.", "r²SCAN": -0.23}, {"member": "hydrogenated amorphous silicon, with 10% H", "note": "In 5 of 5 cells, r²SCAN+rVV10 gives -0.17, 0.33, -0.40, 0.03 and -0.32. Doubts: the gas often reacted with the film in the learned potential.", "r²SCAN+rVV10": -0.17, "rev-vdW-DF2": -0.17}, {"member": "organosilicate glass (SiCOH) with CH₂ as a quarter of its bridges", "note": "In 5 of 5 cells, r²SCAN+rVV10 gives -0.51, -0.47, -0.50, -0.51 and -0.48.", "r²SCAN+rVV10": -0.5, "rev-vdW-DF2": -0.5, "PBE0-D3(BJ)": -0.49, "r²SCAN": -0.27}, {"member": "organosilicate glass (SiCOH) with one methyl group to each Si", "note": "In 5 of 5 cells, r²SCAN+rVV10 gives -0.48, -0.35, -0.49, -0.42 and -0.45.", "rev-vdW-DF2": -0.39, "PBE0-D3(BJ)": -0.43, "r²SCAN": -0.22}, {"member": "organosilicate glass (SiCOH) with one methyl group to three Si", "note": "In 5 of 5 cells, r²SCAN+rVV10 gives -0.44, -0.46, -0.46, -0.43 and -0.45.", "r²SCAN": -0.24}, {"member": "organosilicate glass (SiCOH) with two methyl groups to three Si", "note": "In 5 of 5 cells, r²SCAN+rVV10 gives -0.40, -0.44, -0.44, -0.41 and -0.54.", "rev-vdW-DF2": -0.41, "r²SCAN": -0.24}, {"member": "phosphosilicate glass with one P to eight Si", "note": "In 5 of 5 cells, r²SCAN+rVV10 gives -0.44, -0.48, -0.47, -0.39 and -0.52. Doubts: the gas sometimes reacted with the film in the learned potential.", "rev-vdW-DF2": -0.43, "r²SCAN": -0.2}, {"member": "porous organosilicate glass (SiCOH) with two methyl groups to three Si", "note": "In 5 of 5 cells, r²SCAN+rVV10 gives -0.45, -0.42, -0.39, -0.43 and -0.44.", "r²SCAN+rVV10": -0.43, "PBE0-D3(BJ)": -0.43, "r²SCAN": -0.27}]}, {"quantity": "the barrier to permeation, which is the highest energy on the lowest endless path minus the free gas's, in eV", "methods_and_checks": ["Plane-wave PAW DFT in VASP 6.6.1, at Γ, as medians over up to five periodic amorphous cells of about 100 to 150 atoms, each with one whole, neutral molecule or atom of the gas. The cells were quenched by a learned potential, or built by bond switching with an assumed chemistry, and then relaxed by DFT. A learned potential proposed the sites and paths, with N₂ standing in for O₂ and NO, and r²SCAN+rVV10 converged those that decide. The other methods are single points at its structures, and r²SCAN alone lacks long-range dispersion. There is no zero-point or thermal term. Only the whole gas is followed. One that reacts with a film may be held more tightly, or pass through in another form, which these values leave out. r²SCAN+rVV10's medians, with zero-point energy, were compared with measurements by marks that were set beforehand. Plain, melt-quenched amorphous SiO₂ passes, against silica glass. For He, Ne, H₂, O₂, Ar and N₂ the barriers to diffusion are off by 0.11 eV (14%) on average, and the permeabilities, at 200 to 1,000 °C, by a factor of 5. With Kr too, the permeabilities' activation energies are off by 0.16 eV (19%). Ar's barriers are too high, and O₂'s and N₂'s too low. SiO₂ of ordinary density that was built by bond switching is too open: its permeabilities are about 30 times too high, and their activation energies just miss their mark of 25%. A looser set of four barriers to diffusion, whose real films may differ from these cells, is off by 44%, and misses its mark of 35%. He's in amorphous ZrSiO₄ is within 1%, and water's is too low by under 10% in SiO₂ and by about a quarter in porous SiCOH, but H₂'s in hydrogenated carbon is six times too high. Against membranes that probably have pores or defects, with no mark, the activation energies of He and H₂ in SiC:H are six to eight times too high, and in the most methylated SiCOH, He's is about 20% too high and CO₂'s a third of the measured one. So a deposited film may pass a gas far more easily than these cells do. No other member was checked."], "members": [{"member": "amorphous GeSe₂", "note": "In 5 of 5 cells, r²SCAN+rVV10 gives 0.75, 0.51, 0.33, 0.51 and 0.25. Doubts: a lower path may have been missed; a cell's value is only a lower bound; the film settled round the gas; a cell's value may be too low.", "rev-vdW-DF2": 0.5, "r²SCAN": 0.76}, {"member": "amorphous GeS₂", "note": "In 4 of 5 cells, r²SCAN+rVV10 gives 0.58, 0.33, 0.08 and 0.40. Doubts: the gas sometimes reacted with the film in the learned potential; the cells with no path may be the higher ones.", "rev-vdW-DF2": 0.39, "PBE0-D3(BJ)": 0.21}, {"member": "amorphous SiOCN with 11% H", "note": "Doubts: the gas sometimes reacted with the film in the learned potential.", "rev-vdW-DF2": 1.15, "r²SCAN": 1.37}, {"member": "amorphous SiO₂", "rev-vdW-DF2": 1.31, "PBE0-D3(BJ)": 1.22, "r²SCAN": 1.48}, {"member": "amorphous SiO₂ of low density", "note": "In 5 of 5 cells, r²SCAN+rVV10 gives -0.09, -0.13, -0.08, 0.66 and -0.13.", "r²SCAN+rVV10": -0.09, "rev-vdW-DF2": 0.01, "PBE0-D3(BJ)": -0.07, "r²SCAN": 0.14}, {"member": "amorphous SiO₂ of ordinary density, built by bond switching", "note": "In 5 of 5 cells, r²SCAN+rVV10 gives 0.40, 1.39, 1.00, 0.97 and 1.32. Doubts: a lower path may have been missed.", "r²SCAN": 1.29}, {"member": "amorphous SiO₂ with one OH group to six Si", "note": "In 5 of 5 cells, r²SCAN+rVV10 gives 1.64, 0.30, 1.45, 0.46 and 0.70. Doubts: a lower path may have been missed.", "rev-vdW-DF2": 0.74, "PBE0-D3(BJ)": 0.79}, {"member": "amorphous Si₄O₅N₂", "note": "In 5 of 5 cells, r²SCAN+rVV10 gives 2.34, 2.73, 2.83, 2.85 and 1.32. Doubts: the gas sometimes reacted with the film in DFT; a lower path may have been missed.", "r²SCAN+rVV10": 2.73, "rev-vdW-DF2": 2.69, "PBE0-D3(BJ)": 2.68, "r²SCAN": 3.07}, {"member": "amorphous TiSi₂O₆", "note": "Doubts: the gas sometimes reacted with the film in DFT; the film settled round the gas.", "r²SCAN+rVV10": 1.37, "rev-vdW-DF2": 1.43, "PBE0-D3(BJ)": 1.47, "r²SCAN": 1.7}, {"member": "amorphous silicon oxycarbide with 9% C and no H", "note": "In 5 of 5 cells, r²SCAN+rVV10 gives 4.07, -0.17, 0.58, 1.10 and 0.63. Doubts: the gas sometimes reacted with the film in DFT.", "r²SCAN": 0.91}, {"member": "borophosphosilicate glass with three B and two P to 14 Si", "note": "Doubts: the gas sometimes reacted with the film in the learned potential; in DFT the gas reacts on its path.", "rev-vdW-DF2": 0.99, "PBE0-D3(BJ)": 1.02, "r²SCAN": 1.23}, {"member": "densified amorphous SiO₂", "note": "In 5 of 5 cells, r²SCAN+rVV10 gives 3.11, 1.66, 2.24, 1.98 and 2.51. Doubts: the gas sometimes reacted with the film in the learned potential.", "r²SCAN+rVV10": 2.24, "rev-vdW-DF2": 2.31, "PBE0-D3(BJ)": 2.23, "r²SCAN": 2.56}, {"member": "fluorosilicate glass (SiOF) with 7% F", "note": "In 5 of 5 cells, r²SCAN+rVV10 gives 0.82, 0.59, 1.00, 0.42 and 0.25.", "PBE0-D3(BJ)": 0.68}, {"member": "hydrogenated amorphous carbon (a-C:H) with 36% H", "note": "In 5 of 5 cells, r²SCAN+rVV10 gives 2.46, 1.67, 3.49, 2.20 and 1.84. Doubts: the gas sometimes reacted with the film in DFT; a lower path may have been missed.", "r²SCAN+rVV10": 2.2, "rev-vdW-DF2": 2.22, "PBE0-D3(BJ)": 2.15, "r²SCAN": 2.52}, {"member": "hydrogenated amorphous silicon carbide (SiC:H) with 42% H", "note": "Doubts: the gas sometimes reacted with the film in the learned potential; a lower path may have been missed; in DFT the gas reacts on its path.", "r²SCAN+rVV10": 2.15, "rev-vdW-DF2": 2.14, "PBE0-D3(BJ)": 1.99, "r²SCAN": 2.44}, {"member": "hydrogenated amorphous silicon carbonitride (SiCN:H) with 21% H", "note": "In 1 of 5 cells, r²SCAN+rVV10 gives 0.84. Doubts: the gas sometimes reacted with the film in DFT, and often in the learned potential; the cells with no path may be the higher ones; the film settled round the gas.", "PBE0-D3(BJ)": 0.74}, {"member": "hydrogenated amorphous silicon carbonitride (SiCN:H) with 39% H", "note": "In 5 of 5 cells, r²SCAN+rVV10 gives 0.06, 0.66, 0.66, 0.56 and 1.69. Doubts: the gas sometimes reacted with the film in DFT, and often in the learned potential; a relaxation failed; in DFT the gas reacts on its path; a cell's value may be too low.", "rev-vdW-DF2": 0.74, "PBE0-D3(BJ)": 0.6, "r²SCAN": 0.91}, {"member": "hydrogenated amorphous silicon, with 10% H", "note": "In 2 of 5 cells, r²SCAN+rVV10 gives 2.90 and 1.88. Doubts: the gas sometimes reacted with the film in DFT, and often in the learned potential; the cells with no path may be the higher ones.", "r²SCAN+rVV10": 2.39, "rev-vdW-DF2": 2.22, "PBE0-D3(BJ)": 2.13, "r²SCAN": 2.67}, {"member": "organosilicate glass (SiCOH) with CH₂ as a quarter of its bridges", "note": "Doubts: a relaxation failed; a cell's highest top wasn't reached; a lower path may have been missed.", "rev-vdW-DF2": 0.8, "r²SCAN": 0.91}, {"member": "organosilicate glass (SiCOH) with one methyl group to each Si", "note": "In 5 of 5 cells, r²SCAN+rVV10 gives 0.05, 0.31, 0.02, 0.03 and 0.03. Doubts: a lower path may have been missed; a cell's value may be too low.", "r²SCAN": 0.26}, {"member": "organosilicate glass (SiCOH) with one methyl group to three Si", "note": "In 5 of 5 cells, r²SCAN+rVV10 gives 0.25, -0.01, 0.44, 0.40 and 0.51. Doubts: a cell's value may be too low; a relaxation failed; a lower path may have been missed."}, {"member": "organosilicate glass (SiCOH) with two methyl groups to three Si", "note": "In 5 of 5 cells, r²SCAN+rVV10 gives 0.44, -0.07, 0.04, -0.17 and 0.11. Doubts: a cell's value may be too low; a lower path may have been missed; a relaxation failed.", "rev-vdW-DF2": 0.15, "r²SCAN": 0.27}, {"member": "phosphosilicate glass with one P to eight Si", "note": "Doubts: the gas sometimes reacted with the film in the learned potential; a lower path may have been missed.", "rev-vdW-DF2": 1.22, "r²SCAN": 1.39}, {"member": "porous organosilicate glass (SiCOH) with two methyl groups to three Si", "note": "In 5 of 5 cells, r²SCAN+rVV10 gives -0.22, -0.22, -0.21, -0.20 and -0.25. Doubts: a lower path may have been missed.", "r²SCAN+rVV10": -0.22, "rev-vdW-DF2": -0.22, "PBE0-D3(BJ)": -0.24, "r²SCAN": -0.09}]}, {"quantity": "the barrier to diffusion, which is the highest energy on the lowest endless path minus the lowest site's, in eV", "methods_and_checks": ["Plane-wave PAW DFT in VASP 6.6.1, at Γ, as medians over up to five periodic amorphous cells of about 100 to 150 atoms, each with one whole, neutral molecule or atom of the gas. The cells were quenched by a learned potential, or built by bond switching with an assumed chemistry, and then relaxed by DFT. A learned potential proposed the sites and paths, with N₂ standing in for O₂ and NO, and r²SCAN+rVV10 converged those that decide. The other methods are single points at its structures, and r²SCAN alone lacks long-range dispersion. There is no zero-point or thermal term. Only the whole gas is followed. One that reacts with a film may be held more tightly, or pass through in another form, which these values leave out. r²SCAN+rVV10's medians, with zero-point energy, were compared with measurements by marks that were set beforehand. Plain, melt-quenched amorphous SiO₂ passes, against silica glass. For He, Ne, H₂, O₂, Ar and N₂ the barriers to diffusion are off by 0.11 eV (14%) on average, and the permeabilities, at 200 to 1,000 °C, by a factor of 5. With Kr too, the permeabilities' activation energies are off by 0.16 eV (19%). Ar's barriers are too high, and O₂'s and N₂'s too low. SiO₂ of ordinary density that was built by bond switching is too open: its permeabilities are about 30 times too high, and their activation energies just miss their mark of 25%. A looser set of four barriers to diffusion, whose real films may differ from these cells, is off by 44%, and misses its mark of 35%. He's in amorphous ZrSiO₄ is within 1%, and water's is too low by under 10% in SiO₂ and by about a quarter in porous SiCOH, but H₂'s in hydrogenated carbon is six times too high. Against membranes that probably have pores or defects, with no mark, the activation energies of He and H₂ in SiC:H are six to eight times too high, and in the most methylated SiCOH, He's is about 20% too high and CO₂'s a third of the measured one. So a deposited film may pass a gas far more easily than these cells do. No other member was checked."], "members": [{"member": "amorphous GeSe₂", "note": "Doubts: a lower path may have been missed; a cell's value is only a lower bound; the film settled round the gas; a cell's value may be too low.", "rev-vdW-DF2": 0.92, "r²SCAN": 0.87}, {"member": "amorphous GeS₂", "note": "Doubts: the gas sometimes reacted with the film in the learned potential; the cells with no path may be the higher ones.", "rev-vdW-DF2": 0.79, "r²SCAN": 0.81}, {"member": "amorphous SiOCN with 11% H", "note": "In 5 of 5 cells, r²SCAN+rVV10 gives 0.97, 1.68, 1.62, 0.76 and 3.21. Doubts: the gas sometimes reacted with the film in the learned potential.", "r²SCAN+rVV10": 1.62, "rev-vdW-DF2": 1.71, "PBE0-D3(BJ)": 1.53, "r²SCAN": 1.67}, {"member": "amorphous SiO₂", "note": "In 5 of 5 cells, r²SCAN+rVV10 gives 1.45, 1.71, 1.68, 0.53 and 1.78.", "r²SCAN+rVV10": 1.68, "rev-vdW-DF2": 1.74, "PBE0-D3(BJ)": 1.67, "r²SCAN": 1.7}, {"member": "amorphous SiO₂ of low density", "rev-vdW-DF2": 0.38, "PBE0-D3(BJ)": 0.35, "r²SCAN": 0.35}, {"member": "amorphous SiO₂ of ordinary density, built by bond switching", "note": "In 5 of 5 cells, r²SCAN+rVV10 gives 0.84, 1.84, 1.38, 1.40 and 1.77. Doubts: a lower path may have been missed.", "r²SCAN+rVV10": 1.4, "rev-vdW-DF2": 1.41, "PBE0-D3(BJ)": 1.4, "r²SCAN": 1.4}, {"member": "amorphous SiO₂ with one OH group to six Si", "note": "Doubts: a lower path may have been missed.", "r²SCAN": 1.19}, {"member": "amorphous Si₄O₅N₂", "note": "In 5 of 5 cells, r²SCAN+rVV10 gives 2.81, 2.94, 3.32, 3.14 and 1.54. Doubts: the gas sometimes reacted with the film in DFT; a lower path may have been missed.", "r²SCAN+rVV10": 2.94, "rev-vdW-DF2": 2.8, "PBE0-D3(BJ)": 2.86, "r²SCAN": 2.96}, {"member": "amorphous TiSi₂O₆", "note": "In 5 of 5 cells, r²SCAN+rVV10 gives 1.82, 1.55, 2.55, 1.97 and 1.82. Doubts: the gas sometimes reacted with the film in DFT; the film settled round the gas.", "r²SCAN+rVV10": 1.82, "rev-vdW-DF2": 1.92, "PBE0-D3(BJ)": 1.88, "r²SCAN": 1.86}, {"member": "amorphous silicon oxycarbide with 9% C and no H", "note": "Doubts: the gas sometimes reacted with the film in DFT.", "rev-vdW-DF2": 1.26, "r²SCAN": 1.17}, {"member": "borophosphosilicate glass with three B and two P to 14 Si", "note": "Doubts: the gas sometimes reacted with the film in the learned potential; in DFT the gas reacts on its path.", "r²SCAN+rVV10": 1.47, "rev-vdW-DF2": 1.46, "PBE0-D3(BJ)": 1.53, "r²SCAN": 1.53}, {"member": "densified amorphous SiO₂", "note": "In 5 of 5 cells, r²SCAN+rVV10 gives 2.87, 2.10, 2.24, 2.25 and 2.59. Doubts: the gas sometimes reacted with the film in the learned potential.", "r²SCAN+rVV10": 2.25, "rev-vdW-DF2": 2.34, "PBE0-D3(BJ)": 2.21, "r²SCAN": 2.27}, {"member": "fluorosilicate glass (SiOF) with 7% F"}, {"member": "hydrogenated amorphous carbon (a-C:H) with 36% H", "note": "In 5 of 5 cells, r²SCAN+rVV10 gives 2.79, 2.30, 3.98, 2.05 and 2.46. Doubts: the gas sometimes reacted with the film in DFT; a lower path may have been missed.", "r²SCAN+rVV10": 2.46, "rev-vdW-DF2": 2.48, "PBE0-D3(BJ)": 2.34, "r²SCAN": 2.47}, {"member": "hydrogenated amorphous silicon carbide (SiC:H) with 42% H", "note": "In 5 of 5 cells, r²SCAN+rVV10 gives 2.86, 2.17, 1.47, 2.68 and 1.50. Doubts: the gas sometimes reacted with the film in the learned potential; a lower path may have been missed; in DFT the gas reacts on its path.", "r²SCAN+rVV10": 2.17, "rev-vdW-DF2": 2.11, "PBE0-D3(BJ)": 2.04, "r²SCAN": 2.16}, {"member": "hydrogenated amorphous silicon carbonitride (SiCN:H) with 21% H", "note": "In 1 of 5 cells, r²SCAN+rVV10 gives 1.48. Doubts: the gas sometimes reacted with the film in DFT, and often in the learned potential; the cells with no path may be the higher ones; the film settled round the gas.", "r²SCAN+rVV10": 1.48, "rev-vdW-DF2": 1.55, "PBE0-D3(BJ)": 1.41, "r²SCAN": 1.48}, {"member": "hydrogenated amorphous silicon carbonitride (SiCN:H) with 39% H", "note": "Doubts: the gas sometimes reacted with the film in DFT, and often in the learned potential; a relaxation failed; in DFT the gas reacts on its path; a cell's value may be too low.", "PBE0-D3(BJ)": 0.99}, {"member": "hydrogenated amorphous silicon, with 10% H", "note": "In 2 of 5 cells, r²SCAN+rVV10 gives 2.57 and 1.85. Doubts: the gas sometimes reacted with the film in DFT, and often in the learned potential; the cells with no path may be the higher ones.", "r²SCAN+rVV10": 2.21, "rev-vdW-DF2": 2.11, "PBE0-D3(BJ)": 2.07, "r²SCAN": 2.2}, {"member": "organosilicate glass (SiCOH) with CH₂ as a quarter of its bridges", "note": "In 5 of 5 cells, r²SCAN+rVV10 gives 1.62, 1.10, 0.72, 0.98 and 1.53. Doubts: a relaxation failed; a cell's highest top wasn't reached; a lower path may have been missed.", "rev-vdW-DF2": 1.24}, {"member": "organosilicate glass (SiCOH) with one methyl group to each Si", "note": "In 5 of 5 cells, r²SCAN+rVV10 gives 0.53, 0.67, 0.51, 0.45 and 0.48. Doubts: a lower path may have been missed; a cell's value may be too low."}, {"member": "organosilicate glass (SiCOH) with one methyl group to three Si", "note": "In 5 of 5 cells, r²SCAN+rVV10 gives 0.69, 0.44, 0.90, 0.83 and 0.97. Doubts: a cell's value may be too low; a relaxation failed; a lower path may have been missed.", "r²SCAN": 0.86}, {"member": "organosilicate glass (SiCOH) with two methyl groups to three Si", "note": "In 5 of 5 cells, r²SCAN+rVV10 gives 0.85, 0.37, 0.48, 0.24 and 0.64. Doubts: a cell's value may be too low; a lower path may have been missed; a relaxation failed."}, {"member": "phosphosilicate glass with one P to eight Si", "note": "Doubts: the gas sometimes reacted with the film in the learned potential; a lower path may have been missed.", "r²SCAN+rVV10": 1.56, "rev-vdW-DF2": 1.64, "PBE0-D3(BJ)": 1.58, "r²SCAN": 1.59}, {"member": "porous organosilicate glass (SiCOH) with two methyl groups to three Si", "note": "In 5 of 5 cells, r²SCAN+rVV10 gives 0.24, 0.20, 0.18, 0.24 and 0.18. Doubts: a lower path may have been missed.", "r²SCAN+rVV10": 0.2, "rev-vdW-DF2": 0.21, "PBE0-D3(BJ)": 0.19, "r²SCAN": 0.17}]}]}